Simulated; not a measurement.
{"fragment": "Si2Cl6", "formula": "Si2Cl6", "covered_by": "Cl*, 12 in the cell, or 7.8 a nm²", "face": "NbSi₂(10-12)", "about": "Part of a network of reactions for the thermal atomic layer deposition of NbSi2 on itself. The slab was cut from the crystal at rev-vdW-DF2's lattice (a = 4.810, c = 6.607 Å), and is 7.6 Å thick, with its lowest 52% of atoms held and Si outermost. In rev-vdW-DF2 it had the lowest surface energy, by only 1 to 3%, of 24 endings of 6 low-index faces that aren't polar, each in its smallest cell, at chemical potentials midway between those of the film's equilibria with its two neighbouring solids. In rev-vdW-DF2's tests of this slab with Cl, CO and an adatom, a finer k-mesh than the energies' moved an energy of adsorption by up to 0.006 eV (0.5%), a wider cell (where the site was the same) by 0.01 eV (1.0%), and more held layers by 0.03 eV (2.5%), where the percentages are of those energies' mean size.", "method": "Plane-wave PAW DFT in our DFT code. rev-vdW-DF2 made the structures and vibrations, from starts that learned potentials proposed, and r²SCAN+rVV10, optB88-vdW and RPBE are single points on those structures. optB88-vdW is close kin to rev-vdW-DF2, so their agreement shows little. RPBE has no dispersion, so it binds large fragments too weakly, to the slab and to each other. A star marks what is adsorbed. Energies are electronic, with no zero-point energy unless they say so. PET-MAD ran with D3 dispersion. The slab is Nb27Si60, with its lowest 45 atoms held, in a cell of 1.53 nm² by 30 Å, with a dipole correction. Its k-mesh is 2×2 shifted for structures and 3×3 shifted for energies, which are extrapolated from a Gaussian smearing of 0.2 eV. Each energy had a search for lower electronic states. rev-vdW-DF2's also tested for a magnet, and the other methods have spin only where it found one. In a bond or a structure the slab's atoms are marked (s) and the layer's (l), and z is from the slab's highest atom under the layer alone. Atoms count as bonded within 1.22 times the sum of their covalent radii plus 0.1 Å, and hollows of different stacking aren't told apart. Wavenumbers are with the slab held still, so by the reduced mass the stretch of a bond to one of its atoms is too low, by up to about half where that atom is much the lighter. The layer is held still too, so the stretch of a heavy atom's bond to one of its light atoms can be several times too low. The layer's copies are spectators, and whatever the equation names is added to them. Every structure has that same count, which stay whole on the slab but are arranged anew, and its energy is taken against the layer alone, as its own search arranged it, which needn't be the lowest way. What is added can squeeze the spectators into the rest of a small cell, which can cost more than on a wide face at this coverage. Only a metal atom that is added, bare or in a complex, may bond to spectators, and not if one of its ligands is their like. Any other bond to one counts as another species, and so as another step. Whether such a layer would form, or last at a process's temperature, isn't tested here.", "the_layer_alone_in_rev-vdW-DF2": {"copies_by_their_bonds": {"Cl to 1 Nb and 1 Si": 6, "Cl to 1 Si": 5, "Cl to 1 Nb": 1}, "it_rebuilds_the_face": "It moves atoms of the slab by up to about 1.1 Å."}, "known_errors": ["Against 9 binding energies of H, O and small molecules on Ru, Rh and Ir, derived from measurements, the mean absolute error was 0.33 eV (29% of the mean size) in rev-vdW-DF2, 0.49 (43%) in r²SCAN+rVV10, 0.33 (29%) in optB88-vdW and 0.29 (25%) in RPBE. In rev-vdW-DF2, all of them were too strong. RPBE's error is mostly that of NH₃ and two alkanes, which it binds too weakly or not at all. In rev-vdW-DF2, 7 differences between them of over 0.2 eV (0.61 on average) were 25% off, and 100% had the right sign. So rev-vdW-DF2 missed our pass mark (0.2 eV and 25%, with differences under 50% off and 85% right in sign). Trends between faces are barely tested. No measured case had a halogen, a precursor or a large ligand, or was on Mo or a compound.", "That check is of clean faces. Among spectators only two values were checked, water's binding among O on Ru and CO's barrier to burning among O on Rh (with 0.44 of a layer, against the measured 0.5), and the mean absolute error was 0.18 eV (20% of the mean size) in rev-vdW-DF2, 0.33 (37%) in r²SCAN+rVV10, 0.18 (21%) in optB88-vdW and 0.27 (30%) in RPBE. These are too few for a pass.", "A lower arrangement may exist. A fragment that is no step's reactant has seldom had such a start.", "Of 161 random states and tops on covered faces, a search twice as long from another seed found one lower by over 0.1 eV for 29 (18%), by 1.12 eV at most, and only a higher one for 25. It found one for 1 of the 2 that had none.", "In 14 random cases with no spin in the narrower cells, VASP's r²SCAN+rVV10 gave the saddles' heights over their two ends within 0.008 eV of this program's on average (1.0% of their mean size), and 0.04 eV at worst."], "search": "The learned potential PET-MAD relaxed 112 starts, and then 96 changes to the lowest. The starts brought the free molecule down onto the layer or into a hole in it, or took its poses from the clean face, so a lower form may lie behind a barrier. Some were set aside, as one of the slab's atoms left its site (5 starts). Another learned potential relaxed the lowest again. DFT relaxed 3 of the proposed structures. The given state is from one that was taken from the path of a step.", "reaction": "Si2Cl6(g) → Si2Cl6*", "its_energy_eV": {"covered": {"rev-vdW-DF2": -0.44, "r²SCAN+rVV10": -0.46, "optB88-vdW": -0.63, "RPBE": 0.28, "range": "0.91 eV, 201% of their mean size (0.19 eV without RPBE)", "signs": "differ, but only by RPBE's"}, "clean": {"rev-vdW-DF2": -0.52, "r²SCAN+rVV10": -0.54, "optB88-vdW": -0.67, "RPBE": 0.43}}, "rise_from_the_clean_face_eV": {"rev-vdW-DF2": 0.08, "r²SCAN+rVV10": 0.08, "optB88-vdW": 0.04, "RPBE": -0.15, "range": "0.23 eV, of values near zero (0.04 eV without RPBE)", "signs": "differ, but only by RPBE's"}, "in_rev-vdW-DF2": {"bonded": "it lies clear of the slab", "bonded_on_the_clean_face": "no bond to the slab", "bonds_to_the_slab_Å": "none, and the nearest contact is 4.32 Å", "own_bonds_Å": {"Cl1–Si2": 2.05, "Si2–Cl3": 2.05, "Si2–Cl4": 2.05, "Si2–Si5": 2.35, "Si5–Cl6": 2.05, "Si5–Cl7": 2.05, "Si5–Cl8": 2.05}, "bader_charge_e": 0.01, "bader_charges_e": {"Cl1": -0.71, "Si2": 2.15, "Cl3": -0.72, "Cl4": -0.71, "Si5": 2.15, "Cl6": -0.71, "Cl7": -0.72, "Cl8": -0.71}, "work_function_eV": {"the_layer_alone": 5.48, "with_it": 5.42}, "wavenumbers_cm-1": "3 12 14 15 28 35 44 63 67 115 118 124 165 167 198 199 228 329 433 562 563 576 580 591", "to_the_nearest_spectators_Å": ["Cl3–Cl(l) 3.42", "Cl3–Cl(l) 3.61", "Cl7–Cl(l) 3.64"], "structure_Å": "Cl1 0.00 0.00 6.86; Si2 0.45 -1.39 5.43; Cl3 1.16 -0.42 3.77; Cl4 1.88 -2.68 6.13; Si5 -1.50 -2.61 4.95; Cl6 -2.41 -3.11 6.72; Cl7 -1.05 -4.34 3.94; Cl8 -2.78 -1.47 3.82; Cl(l) -0.19 -2.26 1.22; Cl(l) 2.88 1.48 1.22; Cl(l) -1.37 -6.50 1.04"}, "notes_on_the_results": {"doubts": ["Si2Cl6*, with the layer, moves an atom of the slab by about 1.35 Å, so it doesn't simply lie on the face as that was cut."]}, "run_times": ["a search for a fragment's layers with the learned potential PET-MAD (107 atoms): 3,596 s on 16 vCPUs (AMD EPYC).", "anneals by molecular dynamics, and relaxations with a learned potential, and not DFT (99 atoms): 92 s on one shared H100.", "relaxations with a learned potential, and not DFT, 2 runs (99 to 107 atoms): 1 s each on one shared H100.", "rev-vdW-DF2 relaxation of a slab in our DFT code, 8 runs (99 to 107 atoms): 76 to 636 s each on 16 vCPUs (AMD EPYC, Intel Xeon).", "rev-vdW-DF2 single point on a slab in our DFT code, with a search for lower electronic states, 6 runs (99 to 107 atoms): 26 to 1,018 s each on 16 vCPUs (AMD EPYC, Intel Xeon).", "a search for a fragment's poses with the learned potential PET-MAD (95 atoms): 624 s on 16 vCPUs (AMD EPYC).", "a search for a fragment's poses among spectators with the learned potential PET-MAD (107 atoms): 691 s on 16 vCPUs (AMD EPYC).", "r²SCAN+rVV10 single point on a slab in our DFT code, with a search for lower electronic states, 3 runs (99 to 107 atoms): 144 to 312 s each on 16 vCPUs (AMD EPYC, Intel Xeon).", "optB88-vdW single point on a slab in our DFT code, with a search for lower electronic states, 3 runs (99 to 107 atoms): 56 to 243 s each on 16 vCPUs (AMD EPYC, Intel Xeon).", "RPBE single point on a slab in our DFT code, with a search for lower electronic states, 3 runs (99 to 107 atoms): 56 to 125 s each on 16 vCPUs (Intel Xeon).", "rev-vdW-DF2 force constants of an adsorbate by finite differences in our DFT code, 2 runs (107 atoms): 412 to 1,366 s each on 16 vCPUs (AMD EPYC, Intel Xeon)."]}